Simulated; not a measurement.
{"title": "Diffusion of Mo through V₂AlC, by Al vacancies", "series": ["Guests in V₂AlC, on the Al site", "Mo in conducting carbides, on a metal's site"], "method": "Plane-wave PAW DFT in our DFT code, in a neutral periodic cell of the ideal crystal, of fixed size, at 0 K, with no zero-point energy or spin–orbit coupling. The learned potential PET-OMat-S 1.0 proposed starting structures, and gives none of the values. r²SCAN relaxed them with quicker settings: a 2×2×2 k-mesh, a smearing of 0.2 eV, coarser grids, larger cores for a host's late metals, and plane waves that fade out around 390 eV. r²SCAN's energies are single points at those structures, on a 6×6×5 mesh (interpolated from a coarser one) with that cutoff at 450 eV and a search for lower electronic and magnetic states, and are extrapolated from a smearing of 0.1 eV to none. PBEsol, RPBE and optB86b-vdW gave single points on the coarse mesh, with spin only where r²SCAN has moments and with those structures stretched to each one's own lattice, and take r²SCAN's correction for the mesh. HSE06 did likewise at r²SCAN's lattice, for r²SCAN's lowest form and highest saddle alone, though a hybrid on so coarse a mesh is unreliable in a conductor.", "search": "The potential found 11 forms and tried 52 paths between them. r²SCAN then made 14 relaxations, screened the saddles that could matter by single points, and made 4 climbing-image elastic bands, from bent starts. No saddle's vibrations were calculated. The search allows one vacancy, within 5.7 Å of the guest, and at most one host atom on a wrong site, so it leaves out clusters of vacancies. This is diffusion through the perfect lattice, while in a real film grain boundaries are often much faster.", "definitions": "The migration barrier is the highest saddle of the lowest path found on which the guest can travel without end, over the defect's lowest form. The pair has to travel as a whole, so the vacancy must also get round the guest, or leave it and come back. A binding energy is positive where the two attract. The activation energies are the highest saddle over the lone guest on its site, with and without the cost of making the vacancy, and hold at low temperature while few guests are paired. But where a vacancy costs less than the binding energy, most guests on these sites are paired in equilibrium, so the one with equilibrium vacancies counts from the pair, and equals the migration barrier. Clusters aren't allowed for. A guest that prefers another sort of site has to pay that difference too. A removed host atom joins its own pure element (body-centred cubic V; face-centred cubic Al; diamond), so energies for different sites aren't for one equilibrium. A relaxation volume is by how much the defect would swell the crystal at a fixed shape (which the bulk modulus also assumes), and directions are on the conventional cell's three axes.", "known_errors": "Against measurements, the main method's activation energies with equilibrium vacancies, taken at a pure element's chemical potential or midway between the two and not at these records' narrower limits, were 51% off on average (2.25 eV, and at worst 101% too high, for Mo in MoSi₂) for 10 cases in TiC, ZrC, NbC, NiAl, MoSi₂, TiSi₂, CoSi₂ and TiN, and 9 were too high. That misses our mark for the values. The other functionals erred alike. The cell's size and the search's limits explain a part. The rest, which wasn't tested, is probably that real samples are off stoichiometry, and diffuse by clusters of defects or along boundaries. So diffusion in a real film may be many decades faster. The barrier wasn't checked apart from the other terms. In tests, a final mesh 1.6 times as dense moved 9 barriers by 0.01 eV on average (0.4% of their size, and 0.03 eV at most), and 21 vacancies' formation energies by 0.03 eV on average (1.4% of their size, and 0.13 eV at most). Cells of twice the size moved 14 barriers by 0.09 eV on average (3.0% of their size, and 0.39 eV at most), and 12 vacancies' formation energies by 0.07 eV on average (2.3% of their size, and 0.29 eV at most). VASP in our DFT code's place moved 7 barriers by 0.01 eV on average (0.3% of their size, and 0.02 eV at most), and 4 vacancies' formation energies by 0.01 eV on average (0.3% of their size, and 0.02 eV at most). The search can miss a lower path or form. Of 53 routes that a test searched again, twice as hard and with other potentials, 4 ended with a saddle or a resting form over 0.1 eV lower, and 2 with one that much higher, by up to 23% of the barrier. Binding energies are less sure in proportion. The denser mesh moved 7 of them by 0.03 eV on average (9% of their size, and 0.06 eV at most), and the larger cells moved 10 by 0.04 eV (10%, and 0.14 eV at most).", "host": {"name": "V₂AlC", "structure": "layered MAX phase", "space_group": "P6_3/mmc (194)", "r²SCAN lattice constants, Å": [2.886, 2.886, 13.119], "r²SCAN bulk modulus, GPa": 185, "supercell": "128 sites, at least 11.54 Å from their images", "formation energy, eV per atom": {"r²SCAN": -0.62, "PBEsol": -0.58, "RPBE": -0.56, "optB86b-vdW": -0.57}}, "values": {"migration barrier, eV": {"r²SCAN": 1.34, "PBEsol": 1.21, "RPBE": 1.17, "optB86b-vdW": 1.17, "HSE06": 1.49}, "vacancy's formation energy, eV": {"against pure Al": {"r²SCAN": 2.98, "PBEsol": 2.94, "RPBE": 2.66, "optB86b-vdW": 2.86}}, "activation energy with equilibrium vacancies, eV": {"against pure Al": {"r²SCAN": 4.34, "PBEsol": 4.18, "RPBE": 3.87, "optB86b-vdW": 4.07}}, "binding energy of the lowest pair, eV": {"r²SCAN": -0.02, "PBEsol": -0.03, "RPBE": -0.04, "optB86b-vdW": -0.03}, "activation energy at a fixed concentration of vacancies, eV": {"r²SCAN": 1.36, "PBEsol": 1.24, "RPBE": 1.21, "optB86b-vdW": 1.21}, "r²SCAN binding energy of a pair 5.0 Å apart, eV": -0.02, "the path's highest hop that moves the guest": {"in which": "the guest moves 2.95 Å", "its top over the lowest pair, eV": {"r²SCAN": 1.34, "PBEsol": 1.21, "RPBE": 1.17, "optB86b-vdW": 1.17, "HSE06": 1.49}}, "directions": "That barrier is for travel within the (0 0 1) plane or any equivalent. No way in all three dimensions was established. A vacancy that goes further than 5.7 Å from the guest wasn't tried, and might open more directions at that barrier.", "agreement": "r²SCAN, PBEsol, RPBE and optB86b-vdW put the migration barrier from 1.17 to 1.34 eV, a spread of 13% of r²SCAN's value."}, "rates": {"about": "Each is log₁₀ of a rate in s⁻¹, as ν exp(−E/kT) with that functional's energy. ν is 2.7 THz, the frequency in a sine-shaped well of the limiting hop's r²SCAN height, length and mass. That leaves out the entropy and the number of equivalent hops, which can add two or more decades, and an error of 0.1 eV is 0.75 decades at 400 °C.", "one pair's passages over the highest saddle": {"100 °C": {"r²SCAN": -5.7, "PBEsol": -3.8, "RPBE": -3.3, "optB86b-vdW": -3.4}, "400 °C": {"r²SCAN": 2.4, "PBEsol": 3.4, "RPBE": 3.7, "optB86b-vdW": 3.7}, "800 °C": {"r²SCAN": 6.1, "PBEsol": 6.8, "RPBE": 7.0, "optB86b-vdW": 6.9}}}, "the lowest form, in r²SCAN": {"form": "The guest is on a site of Al, 0.02 Å from its centre. Empty site: Al (5.0 Å from the guest).", "guest's nearest atoms' distances, Å": {"V": [2.71, 2.71, 2.73, 2.73, 2.73, 2.73], "Al": [2.85, 2.85, 2.88, 2.88, 2.88, 2.88]}, "guest's moment, μB": 0.0, "relaxation volume, Å³": 0.1, "atoms around the guest (x y z from it, Å)": "V 1.42 0.82 -2.17; V 1.42 0.82 2.17; V -0.02 -1.66 -2.17; V -1.45 0.82 -2.17; V -1.45 0.82 2.17; V -0.02 -1.66 2.17; Al -1.45 2.45 0.00; Al 1.40 -2.48 0.00; Al -1.44 -2.49 0.00; Al -2.88 0.00 0.00; Al 2.88 0.06 0.00; Al 1.49 2.46 0.00"}, "the highest saddle, in r²SCAN": {"on a hop in which": "the guest moves 2.95 Å", "guest's nearest atoms' distances, Å": {"V": [2.43, 2.43, 2.96, 2.96, 2.97, 2.97], "Al": [2.54, 2.69]}, "guest's moment, μB": 0.0, "relaxation volume, Å³": -0.1, "atoms around the guest (x y z from it, Å)": "V 0.00 1.07 -2.18; V 0.00 1.08 2.18; Al 0.01 -2.54 0.00; Al -0.01 2.69 0.00; V 1.40 -1.47 -2.16; V -1.41 -1.47 -2.16; V -1.40 -1.46 2.16; V 1.40 -1.47 2.16; C 0.00 -0.62 -3.30; C 0.00 -0.62 3.31"}, "path": {"about": "Energies here are r²SCAN's with the quicker settings, over form A, which is the lowest with the final ones. These hops can be repeated without end, and each round advances the guest by 2.5 Å along [1 -1 0] on average.", "forms": {"A": {"energy, eV": 0.0, "form": "The guest is on a site of Al, 0.02 Å from its centre. Empty site: Al (5.0 Å from the guest)."}, "B": {"energy, eV": 0.06, "form": "The guest is on a site of Al, 0.07 Å from its centre. Empty site: Al (2.9 Å from the guest)."}}, "hops": [{"from": "A", "to": "B", "in which": "an atom of Al moves 2.76 Å", "top, eV": 0.94}, {"from": "B", "to": "B", "in which": "the guest moves 2.95 Å", "top, eV": 1.34}, {"from": "B", "to": "B", "in which": "an atom of Al moves 2.68 Å", "top, eV": 0.81}, {"from": "B", "to": "A", "in which": "an atom of Al moves 2.76 Å", "top, eV": 0.94}]}, "run_times": ["r²SCAN relaxation of the perfect supercell, in our DFT code (128 atoms): 65 s on 16 vCPUs (AMD EPYC).", "r²SCAN single points at the full cutoff, on the fine mesh with a search for lower electronic states, and on the coarse mesh, in our DFT code, 6 runs (127 to 128 atoms): 1,042 to 3,000 s each on 16 vCPUs (AMD EPYC, Intel Xeon).", "single points in PBEsol, RPBE, optB86b-vdW, in our DFT code, 4 runs (127 to 128 atoms): 137 to 1,287 s each on 8 vCPUs (AMD EPYC, Intel Xeon).", "relaxations of a reference crystal or molecule in each functional, in our DFT code, 10 runs (1 to 8 atoms): 5 to 43 s each on 8 vCPUs (AMD EPYC).", "a search for forms and paths with the learned potential PET-OMat-S 1.0, which only proposes structures (127 atoms): 436 s on 8 vCPUs (Intel Xeon).", "a stretch of the search for the lowest path, which is many r²SCAN relaxations and elastic bands, in our DFT code, 2 runs (127 atoms): 977 to 3,283 s each on 16 vCPUs (AMD EPYC, Intel Xeon).", "single points in HSE06, in our DFT code (127 atoms): 55 s on one H100.", "a search for single sites' forms with the learned potential PET-OMat-S 1.0, which only proposes structures, 2 runs (127 to 128 atoms): 64 to 288 s each on 4 vCPUs (AMD EPYC).", "r²SCAN relaxations of one site, in our DFT code, 2 runs (127 to 128 atoms): 174 to 196 s each on 8 vCPUs (AMD EPYC)."]}